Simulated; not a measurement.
{"formula": "Ba3Mg2In7", "space_group": "R-3m", "property": "Bader charges", "method": {"name": "r²SCAN, with Bader's analysis of the density", "program": "our DFT code", "known_error": "In our tests on over 100 crystals, our DFT code's and VASP's mean charges of an element differed by 0.01 e in the median, and by about 0.3 e at most, in perchlorates, where our DFT code's match a calculation with all the electrons."}, "notes": ["Sites are numbered by element in the order of the structure's list, and are given only where an element's atoms differ by 0.05 e or more.", "A Bader charge is not an oxidation state: in a salt it's usually smaller, and in an alloy it also counts how the atoms share the space.", "Our own script averages the atoms' charges, and gives any maximum of the density on a bond between two like atoms of a non-metal or metalloid to those atoms.", "Electrons between the atoms, as in an electride, count as an atom's unless the density has a maximum there."], "values": {"mean_charges_e": {"Ba": 1.12, "Mg": 1.32, "In": -0.86}, "charges_of_unlike_sites_e": {"In1": -0.44, "In2": -0.93}, "mean_basin_volumes_Å3": {"Ba": 30.0, "Mg": 9.7, "In": 34.9}}, "structure": {"cell": {"a": 6.43, "c": 29.674}, "sites": [["Ba", "3a", 0, 0, 0], ["Ba", "6c", 0, 0, 0.1418], ["Mg", "6c", 0, 0, 0.3355], ["In", "3b", 0, 0, 0.5], ["In", "18h", 0.1628, 0.8372, 0.2527]], "relaxed_in": "r²SCAN", "starting_structure": "a calculated one from the Alexandria database"}, "ground_state": {"method": "r²SCAN", "program": "our DFT code", "energy_above_hull_meV_per_atom": 60, "magnetic_order": "none"}, "run_times": {"this_property": ["Our DFT code, r²SCAN single point with Bader charges (12 atoms, 256 k-points): 32 s on 4 vCPUs (AMD EPYC)."]}}